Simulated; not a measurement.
{"material": "amorphous SiO₂/largely crystalline HfO₂ with an oxide layer of 75% Dy and 25% Rb", "family": "dipole layers between amorphous silica and largely crystalline hafnia", "design": {"dopant": "Rb", "codopant": "Dy", "share": 75}, "added_cations_1e14_per_cm2": {"Dy": 5.44, "Rb": 1.81}, "method": "Learned potentials made this structure. NEP89 quenched the two films, and PET-MAD relaxed them, and then, with every mass set to 25 u, melted the middle of the stack at 5000 K, held it at 3200 K for 4.5 ps, cooled it to 1400 K in 9 ps and then to 100 K, and relaxed it. r²SCAN in our DFT code at 500 eV (PAW, Γ point, dipole correction) then relaxed it for up to 12 steps, towards 0.12 eV/Å. Atoms tagged 0 stayed where the potentials put them, and those tagged 2 moved as one body. The undoped stacks' and crystalline oxides' values were calculated beforehand in our DFT code, with the same PAW files. A threshold shift is the vacuum step of a blank, which is the same stack with a layer of HfO₂, less this stack's. The learned potential is poor for open 4f shells, so it melted Y in place of Dy, and only the DFT relaxation tells the two apart. There Dy is trivalent, with its 4f electrons held in the core, so their levels are left out of the gap.", "check_against_measurements": "This method missed its check: for six elements, differences between mean shifts were 0.32 V off, where 0.25 was allowed and predicting no change gives 0.44. That supports a large change's direction, and not its size. The other quantities are unchecked. Measured with Dy alone, in other stacks: about −0.25 V from a 1 nm cap, of which an unknown share reached the interface (Van Elshocht et al., Journal of Vacuum Science and Technology B 27, 209, 2009). No measured shift was compared for Rb.", "limits": "There is no silicon channel, gate metal or fixed charge, and the layer was put at the interface by hand. The potentials have no explicit long-range electrostatics. PET-MAD's energies favour large dipoles more than r²SCAN's do, so it probably exaggerates differences between layers. The slab's free faces can set its gap. The melt's height is fixed by an assumed volume for each oxide, which the added thickness mostly repeats.", "note": "This is one small glass. Its step scatters from glass to glass by 0.6 to 1.2 V, depending on the layer, so only the mean of many is a prediction. A state's shares are as our DFT code divides it among the atoms, and another division would give other shares.", "caution": "Some of these results are doubtful; see the notes after them.", "zero_of_the_shifts": "The blank only adds HfO₂ to HfO₂, which should shift nothing, yet its vacuum step lies 0.26 ± 0.05 V from that of the stack with no layer, for an unknown cause. So the zero of these shifts is unsure by about that much, and those from the blank were mostly more negative than the measured ones.", "threshold_shift_of_all_cells_V": {"mean": -0.789, "standard_error": 0.092, "cells": 127, "mean_from_the_stack_with_no_layer": -0.521}, "r2SCAN": {"vacuum_step_hafnia_less_silica_eV": -0.005, "slab_gap_eV": 3.895, "highest_filled_state_shares": {"Si": 0.0, "O": 0.96, "Hf": 0.04, "Dy": 0.0, "Rb": 0.0}, "lowest_empty_state_shares": {"Si": 0.32, "O": 0.66, "Hf": 0.0, "Dy": 0.01, "Rb": 0.01}, "threshold_shift_V": -2.017, "largest_force_left_eV_per_angstrom": 0.34, "dopants": {"Dy": {"effective_coordination_number": 4.85, "oxygen_bond_angstrom": 2.239, "share_of_its_oxygens_on_Si": 0.57, "share_of_its_oxygens_on_Hf": 0.57}, "Rb": {"effective_coordination_number": 8.41, "oxygen_bond_angstrom": 2.998, "share_of_its_oxygens_on_Si": 0.79, "share_of_its_oxygens_on_Hf": 0.32}}, "Si_O_Si_bridges": 40, "oxygens_on_one_Si": 16, "O_O_bonds": 0}, "structure_from_the_learned_potentials": {"cell_angstrom": [10.5, 10.5, 29.0], "elements": "Si O Si O Si O Si Si O O O Si O Si O O O Si O O O O Si O Si O O O O Si O O O O O O Si Si Si Si Si O O O O O Si O O O O O O O O O Si O O O Si Si O O O Si O Si O O Si Si O O Hf Hf O O Hf O Hf O O O O Hf Hf O Hf O Hf O O Hf O O O O O Hf O Hf O O O O Hf O O O O Hf O O Hf O O Hf Hf O O Hf O Hf Hf O Hf O O O Hf O O O Hf O O O O O O Hf Hf O Dy O Rb Dy O Dy O O Dy O O O Dy O O O Dy Rb", "tags": "010100001111110111111101100110010010111010000111100000100001010011010010121221122121122112221112211121211111221211112211122212121221221222121222111111111111111111", "positions_angstrom": [[3.743, 9.258, 7.19], [4.946, 2.928, 11.065], [0.996, 9.025, 6.348], [4.494, 4.179, 13.428], [5.669, 6.847, 7.356], [3.729, 0.395, 7.404], [1.188, 6.043, 6.029], [9.689, 3.949, 5.798], [0.441, 1.363, 11.587], [3.509, 8.034, 11.859], [5.498, 4.024, 15.975], [8.59, 0.205, 8.786], [8.642, 0.092, 10.382], [1.738, 4.635, 10.716], [6.398, 7.084, 8.781], [8.486, 9.73, 12.878], [8.528, 2.345, 14.622], [0.8, 7.756, 14.605], [0.33, 4.659, 9.845], [9.408, 3.503, 12.462], [5.858, 5.343, 11.354], [2.772, 1.777, 10.097], [3.985, 4.706, 6.15], [0.794, 2.499, 14.022], [5.534, 2.6, 16.645], [5.349, 4.508, 5.225], [6.988, 3.467, 7.058], [6.283, 9.543, 11.433], [2.831, 0.97, 12.644], [10.188, 5.199, 8.463], [9.614, 4.097, 7.425], [1.558, 3.543, 11.884], [8.946, 6.193, 8.748], [3.477, 3.138, 6.389], [8.191, 4.983, 14.496], [4.702, 2.614, 8.471], [5.5, 4.017, 12.155], [7.876, 9.528, 11.421], [3.876, 2.904, 9.856], [4.295, 1.884, 7.086], [8.218, 3.602, 13.651], [2.595, 9.152, 6.041], [4.532, 5.652, 7.401], [8.241, 4.316, 5.092], [0.747, 9.041, 7.959], [3.012, 4.294, 9.764], [2.035, 7.457, 11.726], [8.356, 9.071, 8.311], [2.085, 5.856, 11.671], [8.18, 1.117, 6.054], [0.695, 7.567, 5.682], [9.844, 1.242, 8.063], [0.072, 10.287, 5.86], [0.232, 5.026, 5.212], [1.763, 10.083, 10.344], [2.716, 5.594, 5.625], [6.854, 4.629, 5.907], [5.634, 1.477, 6.274], [7.288, 1.22, 8.465], [6.866, 3.342, 12.775], [9.772, 1.103, 6.412], [0.316, 2.695, 12.505], [5.046, 8.304, 6.853], [3.22, 8.6, 8.583], [8.11, 7.961, 10.666], [8.024, 7.589, 9.08], [6.85, 6.189, 6.417], [1.748, 8.891, 9.276], [0.929, 5.877, 7.64], [10.278, 2.436, 5.614], [2.009, 0.904, 11.255], [7.044, 1.832, 6.969], [6.137, 7.119, 13.716], [2.996, 2.954, 21.895], [5.308, 9.756, 19.631], [1.747, 6.446, 23.481], [5.85, 4.7, 23.905], [6.402, 6.428, 16.496], [0.622, 9.733, 19.835], [0.6, 4.697, 23.908], [1.748, 2.948, 23.481], [4.469, 1.175, 20.239], [8.245, 2.948, 21.896], [10.262, 1.174, 20.254], [2.002, 3.845, 16.087], [9.659, 8.196, 22.377], [6.997, 2.949, 23.482], [9.946, 0.691, 16.058], [3.677, 3.126, 19.825], [0.603, 8.197, 23.902], [4.41, 8.2, 22.377], [5.524, 9.95, 22.092], [4.494, 4.93, 20.226], [2.229, 5.742, 16.442], [2.134, 2.153, 18.892], [0.602, 1.199, 23.904], [8.244, 6.451, 21.895], [6.955, 1.972, 17.022], [1.91, 8.463, 15.575], [5.378, 5.676, 14.829], [3.043, 4.702, 23.853], [5.909, 6.04, 18.379], [0.273, 6.445, 22.092], [4.588, 2.685, 18.043], [4.18, 8.113, 20.236], [3.604, 6.326, 15.162], [8.083, 8.938, 18.352], [1.368, 7.835, 20.053], [0.275, 2.949, 22.091], [2.994, 9.948, 21.894], [7.161, 0.04, 19.205], [9.66, 4.696, 22.378], [1.234, 6.225, 18.18], [8.91, 6.926, 17.913], [0.813, 9.869, 16.562], [10.048, 9.538, 18.143], [8.294, 1.202, 23.853], [1.746, 9.947, 23.478], [10.176, 6.577, 19.413], [2.035, 4.456, 19.918], [1.935, 10.09, 18.312], [9.66, 1.199, 22.378], [5.852, 1.198, 23.907], [6.996, 6.449, 23.48], [0.482, 3.06, 19.728], [3.044, 8.199, 23.852], [2.884, 6.448, 19.744], [3.044, 1.2, 23.846], [3.865, 6.102, 17.969], [8.291, 4.7, 23.85], [4.41, 4.7, 22.378], [9.844, 4.741, 20.221], [8.295, 8.199, 23.853], [8.244, 9.95, 21.896], [3.305, 1.007, 17.559], [5.524, 2.949, 22.093], [2.995, 6.449, 21.895], [5.853, 8.201, 23.904], [9.788, 2.98, 18.15], [0.271, 9.948, 22.092], [6.467, 7.91, 19.04], [4.412, 1.199, 22.376], [6.998, 9.949, 23.482], [5.523, 6.451, 22.09], [8.417, 6.907, 15.694], [0.574, 6.267, 15.241], [4.246, 9.329, 14.41], [10.383, 2.757, 15.983], [9.972, 8.612, 15.081], [7.737, 2.483, 18.948], [4.589, 10.063, 17.874], [1.109, 7.859, 13.023], [5.582, 7.479, 11.645], [9.46, 8.367, 20.21], [2.049, 0.907, 16.012], [1.289, 7.691, 10.258], [8.347, 0.037, 14.86], [6.893, 4.425, 18.809], [4.519, 1.601, 15.799], [7.712, 9.043, 16.41], [3.004, 2.494, 14.285], [7.811, 3.525, 10.04]]}, "structure_after_r2SCAN": {"cell_angstrom": [10.5, 10.5, 29.0], "elements": "Si O Si O Si O Si Si O O O Si O Si O O O Si O O O O Si O Si O O O O Si O O O O O O Si Si Si Si Si O O O O O Si O O O O O O O O O Si O O O Si Si O O O Si O Si O O Si Si O O Hf Hf O O Hf O Hf O O O O Hf Hf O Hf O Hf O O Hf O O O O O Hf O Hf O O O O Hf O O O O Hf O O Hf O O Hf Hf O O Hf O Hf Hf O Hf O O O Hf O O O Hf O O O O O O Hf Hf O Dy O Rb Dy O Dy O O Dy O O O Dy O O O Dy Rb", "tags": "010100001111110111111101100110010010111010000111100000100001010011010010121221122121122112221112211121211111221211112211122212121221221222121222111111111111111111", "positions_angstrom": [[3.743, 9.258, 7.19], [4.814, 2.641, 10.978], [0.996, 9.025, 6.348], [4.326, 3.942, 13.176], [5.669, 6.847, 7.356], [3.729, 0.395, 7.404], [1.188, 6.043, 6.029], [9.689, 3.949, 5.798], [0.263, 1.392, 11.231], [3.453, 7.909, 11.746], [5.12, 3.702, 15.668], [8.576, 0.199, 8.807], [8.521, 0.073, 10.401], [1.684, 4.536, 10.723], [6.398, 7.084, 8.781], [7.942, 9.8, 12.889], [8.422, 2.441, 14.573], [0.523, 7.368, 14.315], [0.294, 4.608, 9.834], [9.258, 3.484, 12.313], [5.805, 5.117, 11.276], [2.612, 1.641, 9.846], [3.985, 4.706, 6.15], [0.552, 2.177, 13.767], [5.117, 2.256, 16.282], [5.349, 4.508, 5.225], [6.988, 3.467, 7.058], [6.098, 9.349, 11.042], [2.645, 0.872, 12.406], [10.188, 5.199, 8.463], [9.614, 4.097, 7.425], [1.459, 3.432, 11.872], [8.946, 6.193, 8.748], [3.477, 3.138, 6.389], [7.657, 4.979, 14.083], [4.702, 2.614, 8.471], [5.409, 3.747, 12.0], [7.65, 9.504, 11.352], [3.756, 2.757, 9.788], [4.295, 1.884, 7.086], [8.028, 3.538, 13.473], [2.595, 9.152, 6.041], [4.532, 5.652, 7.401], [8.241, 4.316, 5.092], [0.747, 9.041, 7.959], [2.95, 4.178, 9.77], [1.983, 7.327, 11.624], [8.363, 9.066, 8.318], [2.053, 5.73, 11.691], [8.18, 1.117, 6.054], [0.695, 7.567, 5.682], [9.844, 1.242, 8.063], [0.072, 10.287, 5.86], [0.232, 5.026, 5.212], [1.578, 9.917, 10.331], [2.716, 5.594, 5.625], [6.854, 4.629, 5.907], [5.634, 1.477, 6.274], [7.288, 1.22, 8.465], [6.736, 2.987, 12.603], [9.772, 1.103, 6.412], [0.119, 2.586, 12.312], [5.046, 8.304, 6.853], [3.22, 8.6, 8.583], [8.136, 7.936, 10.688], [8.03, 7.594, 9.102], [6.85, 6.189, 6.417], [1.729, 8.777, 9.24], [0.929, 5.877, 7.64], [10.278, 2.436, 5.614], [1.821, 0.832, 11.045], [7.044, 1.832, 6.969], [5.977, 7.042, 13.627], [2.477, 2.536, 21.443], [4.847, 9.349, 19.218], [1.229, 6.028, 23.03], [5.332, 4.282, 23.453], [5.972, 6.148, 16.267], [0.206, 9.341, 19.453], [0.082, 4.278, 23.456], [1.229, 2.53, 23.03], [3.886, 0.731, 19.779], [7.727, 2.529, 21.444], [9.833, 0.775, 19.838], [1.82, 3.551, 15.746], [9.14, 7.778, 21.925], [6.479, 2.53, 23.03], [9.499, 0.332, 15.705], [3.192, 2.738, 19.39], [0.084, 7.778, 23.45], [3.891, 7.782, 21.925], [5.006, 9.532, 21.64], [4.045, 4.524, 19.764], [1.945, 5.486, 16.019], [1.657, 1.87, 18.358], [0.084, 0.78, 23.452], [7.726, 6.033, 21.443], [6.556, 1.564, 16.524], [1.554, 7.956, 15.457], [5.152, 5.408, 14.556], [2.525, 4.283, 23.402], [5.46, 5.704, 18.126], [-0.245, 6.026, 21.64], [4.256, 2.252, 17.703], [3.713, 7.689, 19.789], [3.375, 6.057, 14.771], [7.664, 8.638, 18.048], [0.883, 7.416, 19.577], [-0.243, 2.53, 21.639], [2.475, 9.529, 21.442], [6.674, -0.254, 18.833], [9.142, 4.278, 21.926], [0.775, 5.77, 17.722], [8.471, 6.686, 17.441], [0.346, 9.482, 16.196], [9.623, 9.233, 17.782], [7.776, 0.784, 23.401], [1.228, 9.528, 23.027], [9.694, 6.185, 18.904], [1.575, 4.074, 19.536], [1.519, 9.733, 17.972], [9.142, 0.781, 21.926], [5.333, 0.78, 23.455], [6.477, 6.031, 23.028], [0.019, 2.68, 19.356], [2.526, 7.78, 23.4], [2.379, 6.044, 19.306], [2.525, 0.782, 23.395], [3.443, 5.785, 17.58], [7.773, 4.281, 23.398], [3.891, 4.281, 21.926], [9.362, 4.348, 19.772], [7.776, 7.781, 23.402], [7.725, 9.532, 21.444], [2.882, 0.594, 17.206], [5.005, 2.531, 21.641], [2.476, 6.031, 21.443], [5.334, 7.783, 23.452], [9.334, 2.581, 17.788], [-0.247, 9.529, 21.64], [6.073, 7.585, 18.743], [3.893, 0.78, 21.924], [6.479, 9.53, 23.031], [5.005, 6.032, 21.638], [7.813, 6.949, 15.195], [0.413, 5.805, 14.656], [3.909, 9.022, 14.355], [10.338, 2.317, 15.793], [9.69, 8.18, 14.776], [7.3, 2.136, 18.541], [4.175, 9.639, 17.435], [0.979, 7.794, 12.817], [5.491, 7.311, 11.521], [8.998, 7.962, 19.778], [1.592, 0.535, 15.696], [1.324, 7.48, 10.105], [7.629, 0.254, 14.847], [6.481, 4.08, 18.423], [4.121, 1.27, 15.416], [7.265, 8.934, 16.114], [2.779, 2.401, 13.964], [7.763, 3.556, 9.926]]}, "notes_on_the_results": {"known_limit": "Where our DFT code holds a lanthanide's 4f shell in the core, it uses pslibrary's PAW files with an added f projector. That projector was set by agreement with VASP, so a repeat in VASP isn't wholly independent. "}, "run_times": ["melt and quench of 2 cells with the learned potential PET-MAD, 64 runs (162 atoms): 2,013 to 7,165 s each on 4 vCPUs (AMD EPYC, Intel Xeon).", "r²SCAN relaxation in our DFT code, 127 runs (162 atoms): 134 to 1,082 s each on 16 vCPUs (AMD EPYC, Intel Xeon).", "HSE06 single point in our DFT code, 4 runs (162 atoms): 441 to 840 s each on 16 vCPUs (AMD EPYC, Intel Xeon)."]}